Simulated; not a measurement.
{"formula": "CuCoAlO4", "space_group": "P4_122", "property": "magnetic ground state among collinear orders", "method": {"name": "r²SCAN+U (U = 2.3 eV on Co)", "program": "dft", "known_error": "On oxides and halides with a U in our tests, it told rightly whether a magnet has a net moment or is an antiferromagnet in 158 of 184, missed measured ordered moments by 0.3 μB on average, and gave an order to 10 of 11 that really have none. Its competing phases and elements may have used any of our builds. Put on one zero, their energies agreed within 0.13 meV per atom in nine of ten, but about one magnetic run in fifty ended in another state."}, "notes": ["The moments are spins alone, and a site's is that within a sphere whose radius is about 0.4 of its atom's shortest bond.", "A label such as O1 counts that element's sites, in the structure's order.", "r²SCAN binds monovalent Cu in oxides too weakly against divalent Cu and the metal, by about 0.1 eV for each Cu atom in our test against measurement. So it makes Cu₂O unstable against CuO and Cu, though the real one is stable."], "caution": "Some of these results are doubtful; see the notes after them.", "structure": {"cell": {"a": 5.631, "c": 8.239}, "sites": [["Cu", "4c", 0.248, 0.248, 0.375], ["Co", "4a", 0, 0.2533, 0], ["Al", "4b", 0.5, 0.2517, 0], ["O", "8d", 0.0261, 0.2487, 0.7679], ["O", "8d", 0.2566, 0.4809, 0.9806]], "relaxed_in": "r²SCAN+U (U = 2.3 eV on Co)", "starting_structure": "a calculated one from the Open Quantum Materials Database"}, "values": {"magnetic_order": "ferromagnetic", "kind_of_order_is_decided_in_this_method": true, "net_moment_μB_per_formula_unit": 1.0, "magnetisation_T": 0.18, "site_moments_μB": {"Cu": 0.66, "O1": 0.07, "O2": 0.07}, "spin_polarisation_at_fermi_level_percent": -100, "whole_band_gap_of_the_insulating_spin_eV": 2.74, "list_of_orders": [{"order": "parallel spins", "energy_meV_per_magnetic_atom": 0}, {"order": "no moments", "energy_meV_per_magnetic_atom": 211}, {"order": "spins opposed in all of the Co–Co pairs at 2.88 Å, half of the Co–Cu pairs at 3.31 Å and half of the Cu–Cu pairs at 3.47 Å (0.4 μB on Cu and 1.6 to 2.8 μB on Co)", "energy_meV_per_magnetic_atom": 772}]}, "ground_state": {"method": "r²SCAN+U", "program": "dft", "energy_above_hull_meV_per_atom": 52}, "notes_on_the_results": {"notes": ["By their coarse meshes of k-points, the list's energies can be several meV off.", "The polarisation is averaged over about 0.1 eV, and is negative since it favours the minority spin.", "One compound that might be among its lowest competing phases, Cu₅Co₁₉O₃₂ (structure by analogy, space group R3m, with 56 atoms in its primitive cell), went uncalculated, so the energy above the hull may be too low.", "This is the lowest state found from 19 collinear starts. The list's distances and energies, per Cu, are from rougher runs with fewer k-points, on the structure relaxed from parallel spins. The list leaves out further states, from +775 up.", "It is a half-metal, with its gap in the majority spin.", "The crystal comes out as a metal with its U, which suits insulators: a U favours moments, and an order of charges or orbitals that would open a gap can be missed."]}}